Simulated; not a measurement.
{"material": "amorphous La₇₀Al₁₅Zr₁₀Hf₅ oxide", "nominal_atomic_percent": {"Al": 5.83, "Hf": 1.94, "La": 27.18, "O": 61.17, "Zr": 3.88}, "how_its_cells_were_made": "The learned potential PET-MAD-S 1.6 cooled 6 melts of about 103 atoms (starting temperature 3600 to 4000 K) at 79 to 87 K/ps, with its pressure corrected to DFT's, to 45% of their starting temperature, and then to 300 K in a few ps. VASP, in r²SCAN+rVV10 without spin, then relaxed each glass's atoms and volume at 0 K. Springs kept the hot anions from pairing. So fast a quench leaves more disorder than a real glass has, and the composition may really crystallise or unmix.", "cell": "Number 4 of 6. One cell's values scatter about the glass's.", "atoms_in_the_cell": {"Al": 6, "Hf": 2, "La": 28, "O": 63, "Zr": 4}, "structure": {"method": "A learned potential's quench, last relaxed in r²SCAN+rVV10 by our DFT code.", "cubic_cell_side_angstrom": 11.747, "positions_angstrom": {"Al": [[11.56, 1.45, 4.88], [4.5, 8.02, 4.07], [3.86, 11.11, 9.49], [9.55, 3.75, 4.65], [4.8, 10.54, 3.69], [2.43, 8.14, 10.42]], "Hf": [[8.11, 10.5, 1.84], [1.36, 1.08, 7.78]], "La": [[2.85, 9.15, 7.22], [11.59, 4.31, 7.54], [2.37, 3.82, 5.03], [5.31, 5.44, 11.24], [1.79, 11.19, 11.57], [5.39, 9.13, 0.43], [8.68, 10.32, 10.1], [11.52, 8.35, 8.85], [2.55, 6.76, 1.83], [3.66, 5.7, 7.84], [4.49, 1.19, 6.71], [8.07, 3.48, 1.39], [6.35, 9.55, 6.6], [11.39, 4.42, 2.23], [9.29, 1.17, 7.41], [11.01, 8.43, 1.55], [10.67, 5.3, 10.71], [0.31, 6.9, 4.95], [8.07, 7.09, 8.51], [7.47, 0.79, 4.22], [5.27, 4.54, 3.18], [7.46, 3.16, 9.56], [1.59, 10.45, 4.15], [9.88, 9.73, 5.69], [10.78, 0.83, 1.81], [5.57, 0.97, 0.87], [2.29, 3.53, 11.39], [8.02, 7.08, 3.98]], "O": [[4.61, 7.72, 7.26], [10.12, 3.05, 0.21], [5.5, 11.52, 5.11], [1.09, 11.44, 2.04], [8.38, 2.9, 5.67], [6.29, 2.95, 11.53], [3.74, 4.58, 9.83], [6.15, 8.43, 4.44], [6.67, 5.05, 8.08], [7.09, 10.78, 0.03], [4.71, 10.96, 7.99], [4.27, 8.87, 2.5], [11.63, 0.62, 11.4], [6.87, 5.68, 1.52], [9.08, 4.58, 3.19], [6.42, 2.49, 2.79], [0.91, 5.36, 0.42], [3.74, 9.42, 4.94], [10.58, 6.29, 8.49], [0.9, 2.58, 1.65], [2.73, 9.73, 9.62], [6.88, 5.24, 4.88], [8.59, 10.51, 3.76], [2.13, 11.49, 6.59], [9.71, 3.35, 8.81], [6.1, 10.96, 2.5], [7.92, 8.43, 1.66], [10.01, 6.27, 1.08], [9.94, 10.38, 0.98], [9.45, 7.89, 10.6], [10.09, 9.85, 8.19], [6.53, 2.17, 7.53], [8.23, 5.15, 10.81], [10.22, 7.93, 3.9], [10.69, 4.82, 5.44], [1.1, 8.34, 3.04], [8.81, 1.06, 9.79], [2.06, 7.28, 8.93], [3.68, 7.55, 11.47], [2.39, 2.66, 7.18], [3.89, 6.42, 3.88], [3.87, 4.92, 1.13], [0.58, 8.76, 6.38], [8.39, 0.86, 1.88], [4.4, 11.05, 11.15], [2.65, 0.67, 9.34], [3.56, 2.97, 3.25], [8.29, 7.97, 6.29], [3.5, 11.63, 3.18], [1.69, 5.54, 6.53], [4.74, 3.68, 5.85], [10.46, 2.39, 3.86], [7.28, 9.18, 8.75], [11.47, 2.04, 6.51], [1.27, 5.36, 3.46], [8.17, 11.34, 6.33], [11.37, 0.73, 8.72], [11.21, 11.51, 4.68], [6.57, 7.45, 10.94], [1.44, 1.68, 4.34], [0.97, 8.64, 11.35], [0.42, 3.4, 9.85], [3.21, 1.46, 0.61]], "Zr": [[8.15, 6.9, 0.31], [6.65, 3.98, 6.38], [2.45, 1.52, 2.51], [10.71, 1.95, 10.23]]}}, "density": {"method": "The volume that VASP's r²SCAN+rVV10 gave after the learned potential's quench.", "known_error": "It was 4% from the measured density (root mean square) in 45 oxide glasses and dense films.", "g_per_cm3": 5.92}, "thermal_conductivity": {"method": "Calculated by the harmonic theory of Allen and Feldman, in r²SCAN+rVV10 without spin, by our plane-wave PAW DFT code. That relaxed the cell's atoms again at its volume, to 0.003 eV/Å, and found its force constants by perturbation theory, at 500 eV and Γ. They were interpolated to 4×4×4 wavevectors, with the long-ranged forces of the Born charges. A mode's diffusivity sums its couplings to the others by the heat flux, and we gave that sum's delta function a Gaussian's standard deviation of 0.86 meV, which is four spacings of the lower half of the modes. The modes have Bose–Einstein statistics, and the structure is frozen at every temperature. Anharmonicity, the long free paths of sound waves, any electrons' heat and a film's interfaces are left out.", "known_error": "It usually reads low, and it failed its check on films. For about 55 bulk oxide glasses at room temperature, it gave a median 0.8 of the measured value, and 0.65 to 1.1 for eight in ten. About a quarter of those were measured as diffusivities, which we multiplied by our own heat capacities. For 19 oxide and nitride films the median was 0.8 too, but that range was 0.5 to 1.6, and it predicted the changes between one laboratory's films no better than assuming none. In–Zn and In–Ga–Zn oxides read 0.45 to 0.75, and no oxide of Hf or Zr could be checked. Other temperatures are nearly unchecked, and the cold values can be much lower still, as Si₃N₄'s was at 100 K.", "at_300_k_w_per_m_k": 0.741, "along_x_y_and_z_at_300_k_w_per_m_k": [0.739, 0.736, 0.747], "by_temperature_w_per_m_k": {"100 K": 0.427, "150 K": 0.558, "200 K": 0.645, "250 K": 0.702, "300 K": 0.741, "400 K": 0.786, "500 K": 0.81, "600 K": 0.824}}, "dielectric_response": {"method": "Perturbation theory in r²SCAN+rVV10 by our DFT code, on a shifted 2×2×2 mesh, with the ions' part from the harmonic modes at Γ. One soft mode can dominate that part in a cell.", "known_error": "These weren't themselves checked against measurements. In 356 oxide cells both constants were a median 2% above those of a method in VASP, whose static constant erred by about 25% against measured oxides. That one was 1.6 to 1.8 times too high for five of nine films with much La or Zr, and only 0.4 to 0.6 of the four highest measured constants, those of Nb₂O₅, SrTa₂O₆, LaLuO₃ and a bismuth borate.", "electronic_dielectric_constant": 4.07, "static_dielectric_constant": 27.0, "mean_born_charges_e": {"Al": 2.74, "Hf": 4.57, "La": 4.07, "O": -2.52, "Zr": 4.78}}, "run_times": ["r²SCAN+rVV10 relaxation, perturbation theory with a field and Allen–Feldman sums in our DFT code (103 atoms): 824 s on 16 vCPUs (AMD EPYC)."]}